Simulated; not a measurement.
{"material": "TaIr on 4H-SiC(0001)", "family": "contacts to silicon carbide", "design": {"semiconductor": "4H-SiC", "face": "(0001)", "contact": "TaIr"}, "name": "TaIr on 4H-SiC(0001)", "semiconductor": "4H-SiC", "semiconductor_face": "(0001)", "contact": "TaIr", "contact_structure": "relaxed from COD 1523600", "contact_space_group": "Pmma", "spin": "none, so any magnetic order is left out", "terminating_element": null, "segregated_element": null, "method": "Periodic cells of alternating semiconductor and contact, each with two interfaces and its own orientation of the contact, which takes the strain. The learned potential PET-MAD chose each cell's endings and arrangement. Our DFT code then relaxed all but the semiconductor's middle in r²SCAN (PAW, 480 eV). A barrier joins r²SCAN's Fermi level to the bulk's HSE06 band edges through the electrostatic potential in that middle, with spin–orbit coupling in the valence edge. It is the named face's, and the interface energy is the mean of that face's and the opposite one's. The interface energy is against the bulk semiconductor and the strained contact, whose strain energy is the learned potential's, at the chemical potentials given, which are in the middle of any range that is left free, and against the pure element for any added atoms. That with no reservoir has each cell at the potentials that favour it least, of those that the two crystals allow. A relaxation has settled once its forces are under 0.12 eV/Å and the next step promises under 0.03 eV, or once they are under 0.35 eV/Å and two steps have gained under 0.03 eV.", "check_against_measurements": {"summary": "This method failed its comparison with measurements on such contacts. Against 8 published barriers of cleanly laid or reacted contacts on bare 6H-SiC, it was 0.39 eV off (root mean square), and 0.18 eV too high on average. Seven more, on oxygen-covered 3C-SiC, were 0.71 eV too low. Over all 15, the difference between two contacts was 0.51 eV off, which is worse than the 0.41 eV of predicting none, and had the right sign in only 12 of 23 pairs that differ by 0.2 eV or more. Most compounds, and interface energies, are unchecked. The calculated gaps are 0.11 to 0.14 eV under the measured ones in Hara's thesis (Kyoto University). So these values are this method's, and aren't known to be a real contact's.", "properties": {}}, "notes": ["with one cell, the barrier is that of the arrangement found, and another search could give a different one", "on this polar face the barrier is rough, as the potential's slope in the semiconductor's middle is followed in a straight line to the face", "every interface is clean and at 0 K; the search lets the outer 3 to 4 Å of each crystal mix, which for a reactive metal can take up most or all of the contact, as that may be only 11 Å thick", "the search is short and can miss the lowest arrangement, and the barriers have no image lowering or band bending", "the k-mesh is shifted to leave out the zone's centre, so states at a band's very edge aren't sampled; a negative barrier means that the Fermi level lies in the band, and its size is rough", "VASP supplied the band edges' small steps from the k-mesh to the true extrema, and the spin–orbit shift", "the search could add or remove outer atoms, so the element that meets the contact needn't be the one that usually ends this face"], "electron_barrier_eV": 1.13, "hole_barrier_eV": 2.0, "hse06_band_gap_eV": 3.14, "interface_energy_J_per_m2": 0.72, "interface_energy_with_no_reservoir_J_per_m2": 1.27, "values_are": "means over the cells", "cells_without_a_result": 0, "barrier_standard_error_eV": 0.27, "barrier_standard_error_is": "from the 0.27 eV by which such a contact's cells usually scatter", "chemical_potentials_against_the_elements_eV": {"Si": -0.36, "C": -0.36, "Ta": -0.64, "Ir": -0.64}, "cells": [{"contact_face": "(100)", "contact_strains_percent": [-4.4, -6.9], "area_angstrom2": 24.6, "formula": "C24Ir20Si27Ta19", "electron_barrier_eV": 1.13, "hole_barrier_eV": 2.0, "interface_energy_J_per_m2": 0.72, "rough_electron_barrier_at_the_opposite_face_eV": 1.26, "k_mesh": [6, 6, 1], "largest_force_eV_per_angstrom": 0.089, "relaxation_settled": true, "thickest_mixed_layer_angstrom": 0.0, "contact_atoms": 39, "contact_atoms_over_3.6_angstrom_from_the_semiconductors": 32, "structure_from_the_learned_potential": {"lattice_angstrom": [[0.0, 5.327, 0.0], [-4.614, -2.664, 0.0], [-0.089, 0.957, 46.507]], "species": ["Ir", "Ta", "Ta", "Ir", "Ta", "Ir", "Ir", "Si", "Si", "Si", "C", "C", "C", "Si", "Si", "Si", "C", "C", "C", "Si", "Si", "Si", "C", "C", "C", "Si", "Si", "Si", "C", "C", "C", "Si", "Si", "Si", "C", "C", "C", "Si", "Si", "Si", "C", "C", "C", "Si", "Si", "Si", "C", "C", "C", "Si", "Si", "Si", "C", "C", "C", "Si", "Si", "Si", "Ta", "Ta", "Ir", "Ir", "Ir", "Ir", "Ta", "Ta", "Ta", "Ta", "Ir", "Ir", "Ir", "Ir", "Ta", "Ta", "Ir", "Ir", "Ta", "Ta", "Ta", "Ta", "Ir", "Ir", "Ir", "Ir", "Ta", "Ta", "Ta", "Ta", "Ir", "Ir"], "cartesian_positions_angstrom": [[-1.736, 0.799, -14.108], [-4.003, 2.067, -13.816], [-1.735, 3.482, -13.814], [-4.034, -0.563, -13.476], [-1.21, 1.072, -11.682], [-3.034, 3.192, -11.291], [-0.284, 3.757, -11.289], [-4.335, -0.735, -9.766], [-1.788, -0.722, -9.735], [-3.056, 1.468, -9.735], [-4.597, -0.886, -7.889], [-1.548, -0.885, -7.867], [-3.073, 1.766, -7.868], [-0.004, 3.55, -7.251], [-3.075, 3.544, -7.233], [-1.526, 0.893, -7.249], [-1.527, 0.891, -5.356], [-3.07, -1.774, -5.33], [-4.608, 0.893, -5.358], [-4.614, -0.881, -4.717], [-1.522, 4.444, -4.714], [-3.066, 1.774, -4.715], [-4.614, -0.888, -2.836], [-1.538, 4.44, -2.836], [-3.076, 1.776, -2.836], [-3.076, 0.0, -2.205], [0.0, 0.0, -2.205], [-1.538, 2.664, -2.205], [-3.076, 0.0, -0.312], [0.0, 0.0, -0.312], [-1.538, 2.664, -0.312], [-4.614, -0.888, 0.312], [-1.538, 4.44, 0.312], [-3.076, 1.776, 0.312], [-4.614, -0.888, 2.199], [-1.538, 4.44, 2.199], [-3.076, 1.776, 2.199], [-1.538, 0.888, 2.83], [-3.076, -1.776, 2.83], [-4.614, 0.888, 2.83], [-1.539, 0.9, 4.734], [-3.071, -1.762, 4.725], [-4.615, 0.893, 4.737], [-4.606, -0.89, 5.348], [-1.534, 4.45, 5.365], [-3.082, 1.794, 5.343], [-3.08, 1.796, 7.236], [-4.612, -0.891, 7.237], [-1.527, 4.46, 7.261], [-1.532, 2.664, 7.839], [-3.086, 0.02, 7.842], [-4.601, 2.678, 7.931], [-1.535, 2.651, 9.701], [-3.098, 0.025, 9.704], [-4.593, 2.685, 9.879], [-1.58, 4.427, 10.242], [-2.975, 1.733, 10.469], [-4.609, -0.767, 10.472], [-0.181, 5.223, 12.333], [-2.465, 3.899, 12.654], [-0.169, 2.533, 12.961], [-2.507, 1.251, 12.967], [-1.301, 4.576, 14.831], [-3.646, 3.225, 14.896], [-1.386, 1.876, 15.488], [-3.682, 0.524, 15.491], [-1.828, 4.271, 17.422], [0.478, 5.604, 17.448], [0.42, 2.916, 18.078], [-1.883, 1.577, 18.077], [-0.706, -0.388, 19.914], [-3.01, -1.718, 19.913], [-0.752, 2.248, 20.54], [-3.061, 0.919, 20.541], [0.579, 3.046, 23.05], [-1.73, 1.717, 23.047], [-1.687, -0.931, 22.434], [0.619, 0.402, 22.433], [-0.565, 2.39, 25.501], [-2.884, 1.083, 25.504], [-0.569, -0.26, 24.904], [-2.873, -1.593, 24.907], [0.526, 3.155, 27.948], [-1.765, 1.816, 27.985], [-1.777, 4.471, 27.412], [0.539, 5.806, 27.464], [-0.36, 2.1, 30.302], [-2.708, 0.735, 30.231], [-0.408, 4.778, 29.993], [-2.708, 3.435, 30.12]]}, "structure_relaxed_in_r2scan": {"lattice_angstrom": [[0.0, 5.327, 0.0], [-4.614, -2.664, 0.0], [-0.425, 1.113, 46.61]], "species": ["Ir", "Ta", "Ta", "Ir", "Ta", "Ir", "Ir", "Si", "Si", "Si", "C", "C", "C", "Si", "Si", "Si", "C", "C", "C", "Si", "Si", "Si", "C", "C", "C", "Si", "Si", "Si", "C", "C", "C", "Si", "Si", "Si", "C", "C", "C", "Si", "Si", "Si", "C", "C", "C", "Si", "Si", "Si", "C", "C", "C", "Si", "Si", "Si", "C", "C", "C", "Si", "Si", "Si", "Ta", "Ta", "Ir", "Ir", "Ir", "Ir", "Ta", "Ta", "Ta", "Ta", "Ir", "Ir", "Ir", "Ir", "Ta", "Ta", "Ir", "Ir", "Ta", "Ta", "Ta", "Ta", "Ir", "Ir", "Ir", "Ir", "Ta", "Ta", "Ta", "Ta", "Ir", "Ir"], "cartesian_positions_angstrom": [[-1.634, 0.857, -14.134], [-3.956, 2.07, -13.759], [-1.736, 3.539, -13.751], [-3.998, -0.513, -13.441], [-1.215, 1.092, -11.69], [-3.02, 3.18, -11.292], [-0.306, 3.804, -11.279], [-4.346, -0.723, -9.786], [-1.81, -0.711, -9.723], [-3.071, 1.47, -9.723], [-4.613, -0.881, -7.89], [-1.557, -0.884, -7.863], [-3.085, 1.766, -7.862], [-0.013, 3.549, -7.248], [-3.09, 3.549, -7.247], [-1.538, 0.893, -7.246], [-1.538, 0.89, -5.348], [-3.083, -1.776, -5.348], [-4.62, 0.89, -5.349], [-4.618, -0.886, -4.724], [-1.542, 4.44, -4.726], [-3.079, 1.777, -4.726], [-4.614, -0.888, -2.836], [-1.538, 4.44, -2.836], [-3.076, 1.776, -2.836], [-3.076, 0.0, -2.205], [0.0, 0.0, -2.205], [-1.538, 2.664, -2.205], [-3.076, 0.0, -0.312], [0.0, 0.0, -0.312], [-1.538, 2.664, -0.312], [-4.614, -0.888, 0.312], [-1.538, 4.44, 0.312], [-3.076, 1.776, 0.312], [-4.614, -0.888, 2.199], [-1.538, 4.44, 2.199], [-3.076, 1.776, 2.199], [-1.538, 0.888, 2.83], [-3.076, -1.776, 2.83], [-4.614, 0.888, 2.83], [-1.533, 0.894, 4.726], [-3.061, -1.769, 4.723], [-4.607, 0.888, 4.726], [-4.601, -0.894, 5.346], [-1.52, 4.45, 5.357], [-3.074, 1.786, 5.346], [-3.07, 1.795, 7.233], [-4.594, -0.892, 7.232], [-1.509, 4.456, 7.254], [-1.516, 2.659, 7.843], [-3.069, 0.02, 7.843], [-4.58, 2.683, 7.928], [-1.485, 2.658, 9.698], [-3.055, 0.046, 9.697], [-4.557, 2.696, 9.923], [-1.566, 4.422, 10.27], [-2.89, 1.733, 10.523], [-4.557, -0.709, 10.524], [-0.139, 5.249, 12.282], [-2.407, 3.947, 12.688], [-0.114, 2.547, 13.002], [-2.467, 1.301, 12.973], [-1.223, 4.628, 14.85], [-3.571, 3.26, 14.922], [-1.327, 1.918, 15.53], [-3.618, 0.557, 15.528], [-1.954, 4.197, 17.377], [0.349, 5.525, 17.427], [0.255, 2.812, 18.058], [-2.044, 1.47, 18.067], [-0.816, -0.485, 19.852], [-3.118, -1.808, 19.859], [-0.901, 2.121, 20.534], [-3.215, 0.803, 20.536], [0.697, 3.051, 23.051], [-1.611, 1.71, 23.046], [-1.529, -0.903, 22.376], [0.772, 0.432, 22.383], [-0.377, 2.412, 25.495], [-2.693, 1.099, 25.523], [-0.449, -0.274, 24.874], [-2.742, -1.612, 24.826], [0.507, 2.876, 27.983], [-1.853, 1.638, 28.047], [-1.908, 4.196, 27.349], [0.388, 5.539, 27.41], [-0.653, 2.234, 30.39], [-3.022, 0.921, 30.359], [-0.682, 4.892, 29.743], [-2.991, 3.605, 30.172]]}}], "notes_on_the_results": {"notes": ["the search could add or remove atoms at the chemical potentials given, as if from a reservoir, and the interface energy includes what that gained; had the two crystals been their only source, with pure elements left over, the same cells would give 1.27 J/m², or less if those elements reacted in turn"]}, "run_times": ["structure search with the learned potential PET-MAD (90 atoms): 626 s on 16 vCPUs (AMD EPYC).", "r²SCAN relaxation in our DFT code (90 atoms): 175 s on 16 vCPUs (Intel Xeon).", "r²SCAN single point in our DFT code (90 atoms): 210 s on 16 vCPUs (AMD EPYC)."]}